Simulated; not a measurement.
{"formula": "Ce2Fe2O5S2", "space_group": "I4/mmm", "property": "band gap", "method": {"name": "HSE06, without phonons or spin–orbit coupling", "program": "dft", "known_error": "In our tests on 44 magnetic insulators of 3d metals, HSE06 missed the measured gap, mostly an edge of absorption, by 0.7 eV on average, and was usually too wide."}, "notes": ["Whether the gap is direct is judged in the zone of the magnetic cell, which is twice as large as the crystal's primitive cell and folds its bands.", "The remaining notes are on the crystal's structure and ground state.", "r²SCAN can choose the wrong magnetic order, or give one to a crystal that really has none."], "structure": {"cell": {"a": 3.822, "c": 23.29}, "sites": [["Ce", "4e", 0, 0, 0.3388], ["Fe", "4e", 0, 0, 0.0755], ["O", "2a", 0, 0, 0], ["O", "8g", 0, 0.5, 0.1042], ["S", "4e", 0, 0, 0.2102]], "relaxed_in": "r²SCAN", "starting_structure": "a calculated one from the Alexandria database"}, "values": {"band_gap_eV": 1.27, "gap_type": "direct", "least_direct_gap_eV": 1.27}, "ground_state": {"method": "r²SCAN", "program": "dft", "energy_above_hull_meV_per_atom": 130, "band_gap_eV": 0.65, "magnetic_order": "antiferromagnetic"}, "run_times": {"this_property": ["HSE06 single point with band energies (22 atoms, 20 k-points, bands at 5 k-points, spin-polarised): 6.8 min on 16 vCPUs (Intel Xeon)."]}}